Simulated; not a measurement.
{"formula": "Pd14AuZn", "space_group": "Amm2", "property": "Bader charges", "method": {"name": "r²SCAN, with Bader's analysis of the density", "program": "our DFT code", "known_error": "In our tests on over 100 crystals, our DFT code's and VASP's mean charges of an element differed by 0.01 e in the median, and by about 0.3 e at most, in perchlorates, where our DFT code's match a calculation with all the electrons."}, "notes": ["Sites are numbered by element in the order of the structure's list, and are given only where an element's atoms differ by 0.05 e or more.", "A Bader charge is not an oxidation state: in a salt it's usually smaller, and in an alloy it also counts how the atoms share the space.", "Our own script averages the atoms' charges, and gives any maximum of the density on a bond between two like atoms of a non-metal or metalloid to those atoms.", "Electrons between the atoms, as in an electride, count as an atom's unless the density has a maximum there.", "The values leave out spin–orbit coupling."], "caution": "The crystal's structure or ground state is in some doubt; see the notes after the results.", "structure": {"cell": {"a": 9.096, "b": 5.524, "c": 9.569}, "sites": [["Pd", "2a", 0, 0, 0], ["Pd", "2a", 0, 0, 0.5004], ["Pd", "4c", 0.2477, 0, 0.1659], ["Pd", "4c", 0.2531, 0, 0.6678], ["Pd", "4d", 0, 0.2493, 0.7504], ["Pd", "4e", 0.5, 0.2488, 0.0819], ["Pd", "8f", 0.2514, 0.2473, 0.9163], ["Au", "2b", 0.5, 0, 0.3313], ["Zn", "2b", 0.5, 0, 0.8324]], "relaxed_in": "r²SCAN", "starting_structure": "a calculated one from the Alexandria database"}, "values": {"mean_charges_e": {"Pd": -0.03, "Au": -0.23, "Zn": 0.63}, "charges_of_unlike_sites_e": {"Pd1": -0.01, "Pd2": 0.0, "Pd3": 0.0, "Pd4": -0.05, "Pd5": -0.01, "Pd6": -0.07, "Pd7": -0.04}, "mean_basin_volumes_Å3": {"Pd": 15.1, "Au": 17.2, "Zn": 11.1}}, "ground_state": {"method": "r²SCAN", "program": "our DFT code", "energy_above_hull_meV_per_atom": 25, "magnetic_order": "ferromagnetic", "kind_of_order_is_decided_in_this_method": false}, "notes_on_the_results": {"notes": ["The remaining notes are on the crystal's structure and ground state.", "The magnetic order is undecided, since the lowest states are too close to rank with confidence. DFT often gives a metal weak moments that the real one lacks, so this one's may not be real."]}, "run_times": {"this_property": ["Our DFT code, r²SCAN single point with Bader charges (16 atoms, 960 k-points, spin-polarised): 5.6 min on 16 vCPUs (Intel Xeon)."]}}